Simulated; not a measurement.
{"formula": "CaZnO2", "space_group": "P3_121", "property": "lattice thermal conductivity", "of": {"temperature_K": 300}, "method": {"name": "harmonic phonons by finite displacements in r²SCAN", "program": "Our DFT code for the forces and phonopy 4.13 for the interpolation, with our own scripts for the force constants and sums", "known_error": "In our tests of r²SCAN, 11 of 136 crystals with a measured structure had an imaginary mode, and in 7 crystals whose lowest mode was at 20i to 73i cm⁻¹, VASP's lay within 9 cm⁻¹ of it."}, "notes": ["Wavevectors q are in the reciprocal axes of the conventional cell.", "The remaining notes are on the crystal's structure and ground state.", "The gap in r²SCAN is typically 20 to 30% too narrow, by our tests."], "caution": "The crystal's structure or ground state is in some doubt; see the notes after the results.", "values": {"conductivity_W_per_m_K": null}, "structure": {"cell": {"a": 5.466, "c": 6.373}, "sites": [["Ca", "3a", 0.355, 0, "1/3"], ["Zn", "3b", 0.395, 0, "5/6"], ["O", "6c", 0.0662, 0.6669, 0.9332]], "relaxed_in": "r²SCAN", "starting_structure": "a calculated one from the Alexandria database"}, "ground_state": {"method": "r²SCAN", "program": "our DFT code", "energy_above_hull_meV_per_atom": 92, "magnetic_order": "none"}, "notes_on_the_results": {"notes": ["No conductivity was calculated, since the Boltzmann equation needs every phonon to be real.", "There are imaginary modes at 1 of the 5 wavevectors that were calculated. The lowest calculated mode is 22i cm⁻¹ at q = (1/5, 1/5, 0). It has 50% of its kinetic energy on Ca, 26% on Zn and 24% on O. Ca moves furthest. So the crystal would probably distort at 0 K, unless zero-point motion prevents it. Heat can make such a structure stable, which harmonic phonons can't show. The interpolation between the waves goes down to 32i cm⁻¹, which may be its own error.", "The remaining notes are on the crystal's structure and ground state.", "Another structure of this formula, one built by analogy with a form of SrZnO₂, in space group Pnma, lies 58 meV per atom below the crystal."]}, "run_times": {"this_property": ["Our DFT code, r²SCAN single point, 16 runs (12 atoms): from 15 s to 24 s (both of those: 144 k-points) on 4 vCPUs (AMD EPYC), summing to 5.9 min.", "Our DFT code, r²SCAN single point, 63 runs: from 11 s (24 atoms, 72 k-points) to 31 s (60 atoms, 18 k-points) on 16 vCPUs (AMD EPYC), summing to 19 min.", "Our DFT code, r²SCAN DFPT permittivity and Born charges with their ground state (12 atoms, 5×5×5 k-mesh, further k-points of its own for the field's response): 12 s on 16 vCPUs (AMD EPYC).", "phonopy, phonon spectrum and thermal properties from given force constants (12 atoms): 4 s on 4 vCPUs (AMD EPYC).", "phonopy, phonon density of states from given force constants (12 atoms): 3 s on 4 vCPUs (AMD EPYC).", "Together these used 5.4 vCPU-hours."]}}